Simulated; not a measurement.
{"formula": "SrCr2(P2O7)2", "space_group": "P-1", "property": "electric field gradients and quadrupole couplings", "method": {"name": "r²SCAN+U (U = 1 eV on Cr)", "program": "dft", "known_error": "In our tests on 74 crystals, none a known magnet or with a U, 83 quadrupole couplings lay typically 10% from the measured ones, but small ones can be far off, and in four salts with nearly degenerate d orbitals Fe's Mössbauer splittings were mostly 1.6 to 3 times too large."}, "notes": ["The gradients are for atoms at rest. Vzz is the tensor's principal value of largest size. A coupling is the size of eQVzz/h, for the isotope's tabulated quadrupole moment Q (Stone, IAEA, INDC(NDS)-0833, 2021). A site's number counts its element's sites in the structure's order.", "The gradients are those of the magnetic state, whose order, uneven filling of the orbitals or slight distortion can give a site a gradient or an asymmetry that the structure's symmetry forbids. Where it makes a site's atoms differ, the largest is given. An NQR line leaves out the hyperfine field of that order, which would split it.", "The remaining notes are on the crystal's structure and ground state.", "In our tests on oxides, the gap in r²SCAN with a U missed measured ones by 0.5 eV on average, and was about as often too wide as too narrow.", "r²SCAN+U can choose the wrong magnetic order, or give one to a crystal that really has none."], "caution": "Some of these results are doubtful; see the notes after them.", "structure": {"cell": {"a": 4.777, "b": 7.084, "c": 7.736, "alpha": 90.43, "beta": 92.16, "gamma": 106.69}, "sites": [["Sr", "1a", 0, 0, 0], ["Cr", "1b", 0, 0, 0.5], ["Cr", "1e", 0.5, 0.5, 0], ["P", "2i", 0.0378, 0.6229, 0.7557], ["P", "2i", 0.3813, 0.7644, 0.304], ["O", "2i", 0.0967, 0.8152, 0.6619], ["O", "2i", 0.1139, 0.3539, 0.0768], ["O", "2i", 0.1775, 0.8968, 0.2985], ["O", "2i", 0.1887, 0.5477, 0.3549], ["O", "2i", 0.316, 0.5672, 0.7897], ["O", "2i", 0.3795, 0.1856, 0.5587], ["O", "2i", 0.4859, 0.7541, 0.1182]], "relaxed_in": "r²SCAN+U (U = 1 eV on Cr)", "starting_structure": "a guess, made by putting other elements into another crystal's structure, and relaxing or resizing it with learned potentials"}, "values": {"sites": {"Sr": {"Vzz_1e21_V_per_m2": 10.7, "asymmetry": 0.88, "isotope": "87Sr", "quadrupole_coupling_size_MHz": 78.6, "highest_NQR_line_MHz": 12.2}, "Cr1": {"Vzz_1e21_V_per_m2": 2.72, "asymmetry": 0.96, "isotope": "53Cr", "quadrupole_coupling_size_MHz": 9.85, "highest_NQR_line_MHz": 5.63}, "Cr2": {"Vzz_1e21_V_per_m2": 4.02, "asymmetry": 0.49, "isotope": "53Cr", "quadrupole_coupling_size_MHz": 14.6, "highest_NQR_line_MHz": 7.58}, "P1": {"Vzz_1e21_V_per_m2": 4.5, "asymmetry": 0.62}, "P2": {"Vzz_1e21_V_per_m2": 5.33, "asymmetry": 0.45}, "O1": {"Vzz_1e21_V_per_m2": 10.3, "asymmetry": 0.4, "Vzz_axis": "towards a neighbouring P", "isotope": "17O", "quadrupole_coupling_size_MHz": 6.38, "highest_NQR_line_MHz": 1.86}, "O2": {"Vzz_1e21_V_per_m2": 9.35, "asymmetry": 0.58, "Vzz_axis": "towards a neighbouring P", "isotope": "17O", "quadrupole_coupling_size_MHz": 5.79, "highest_NQR_line_MHz": 1.64}, "O3": {"Vzz_1e21_V_per_m2": 9.26, "asymmetry": 0.5, "Vzz_axis": "towards a neighbouring P", "isotope": "17O", "quadrupole_coupling_size_MHz": 5.73, "highest_NQR_line_MHz": 1.65}, "O4": {"Vzz_1e21_V_per_m2": 13.7, "asymmetry": 0.47, "Vzz_axis": "at 26° to its shortest bond (to P)", "isotope": "17O", "quadrupole_coupling_size_MHz": 8.49, "highest_NQR_line_MHz": 2.45}, "O5": {"Vzz_1e21_V_per_m2": 9.74, "asymmetry": 0.26, "Vzz_axis": "at 13° to its shortest bond (to P)", "isotope": "17O", "quadrupole_coupling_size_MHz": 6.03, "highest_NQR_line_MHz": 1.79}, "O6": {"Vzz_1e21_V_per_m2": 10.3, "asymmetry": 0.24, "Vzz_axis": "towards a neighbouring P", "isotope": "17O", "quadrupole_coupling_size_MHz": 6.37, "highest_NQR_line_MHz": 1.89}, "O7": {"Vzz_1e21_V_per_m2": 9.06, "asymmetry": 0.67, "Vzz_axis": "towards a neighbouring P", "isotope": "17O", "quadrupole_coupling_size_MHz": 5.61, "highest_NQR_line_MHz": 1.57}}}, "ground_state": {"method": "r²SCAN+U", "program": "dft", "energy_above_hull_meV_per_atom": 0, "magnetic_order": "ferromagnetic", "kind_of_order_is_decided_in_this_method": false}, "notes_on_the_results": {"notes": ["By Löwdin's projections, O1's p orbital along the axis of Vzz holds 1.54 electrons, and the two across it 1.79 each on average; O4's p orbital along the axis of Vzz holds 1.47 electrons, and the two across it 1.80 each on average; O6's p orbital along the axis of Vzz holds 1.54 electrons, and the two across it 1.78 each on average. These counts move charge from anions to cations, so they compare only between sites with like neighbours, and to about 0.03 electron. In our tests such counts followed large changes of a gradient, but not always those of about 10%.", "Where the asymmetry is near 1, Vzz's sign and axis say little.", "The remaining notes are on the crystal's structure and ground state.", "The magnetic order is undecided, since the lowest states are too close to rank with confidence.", "The gap depends on the order: in r²SCAN+U and on the same k-points, another state, with opposed spins and no net moment, has a gap that is 0.24 eV wider."]}, "run_times": {"this_property": ["r²SCAN+U single point with electric field gradients (21 atoms, 180 k-points, spin-polarised): 37 s on 16 vCPUs (AMD EPYC).", "r²SCAN+U single point (21 atoms, 180 k-points, spin-polarised): 55 s on 16 vCPUs (AMD EPYC).", "Together these used 25 vCPU-minutes."]}}